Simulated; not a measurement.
{"material": "amorphous Hf₉₅La₅ oxide", "nominal_atomic_percent": {"Hf": 31.93, "La": 1.68, "O": 66.39}, "how_its_cells_were_made": "The learned potential PET-MAD-S 1.6 cooled 6 melts of about 101 atoms (starting temperature 4300 to 4500 K) at 95 to 99 K/ps, with its pressure corrected to DFT's, to 45% of their starting temperature, and then to 300 K in a few ps. VASP, in r²SCAN+rVV10 without spin, then relaxed each glass's atoms and volume at 0 K. Springs kept the hot anions from pairing. So fast a quench leaves more disorder than a real glass has, and the composition may really crystallise or unmix.", "cell": "Number 4 of 6. One cell's values scatter about the glass's.", "atoms_in_the_cell": {"Hf": 32, "La": 2, "O": 67}, "structure": {"method": "A learned potential's quench, last relaxed in r²SCAN+rVV10 by our DFT code.", "cubic_cell_side_angstrom": 10.891, "positions_angstrom": {"Hf": [[1.37, 10.86, 1.52], [4.91, 0.73, 7.85], [6.92, 3.94, 0.52], [9.12, 4.04, 5.23], [3.31, 1.4, 4.45], [7.35, 0.31, 1.37], [7.46, 7.47, 4.22], [0.99, 3.83, 3.57], [2.51, 4.58, 0.6], [0.3, 1.28, 6.31], [5.59, 5.84, 9.26], [9.77, 5.82, 1.73], [3.05, 9.27, 5.56], [9.72, 1.18, 3.3], [9.19, 9.53, 6.27], [0.45, 7.85, 10.69], [3.96, 9.5, 10.02], [2.02, 7.4, 3.02], [6.12, 5.36, 5.86], [9.2, 7.04, 8.58], [4.4, 4.73, 3.21], [6.96, 7.85, 1.01], [8.02, 3.02, 8.21], [6.27, 8.69, 7.51], [2.69, 6.7, 8.6], [0.9, 6.72, 5.92], [4.42, 1.91, 1.53], [0.26, 4.23, 8.06], [10.45, 2.83, 0.37], [2.36, 1.7, 9.55], [4.49, 9.36, 2.6], [3.44, 3.58, 6.82]], "La": [[6.81, 1.22, 5.06], [9.61, 10.63, 9.71]], "O": [[4.64, 7.66, 8.74], [2.53, 9.14, 1.93], [0.23, 10.71, 3.06], [6.68, 4.02, 9.45], [6.42, 1.99, 0.58], [6.86, 1.44, 7.79], [10.16, 7.54, 6.8], [3.26, 6.07, 1.97], [1.07, 3.58, 9.92], [4.01, 2.48, 8.49], [8.26, 2.69, 3.99], [2.12, 5.09, 7.32], [4.87, 2.45, 3.49], [7.88, 0.17, 3.21], [10.83, 4.92, 6.11], [8.85, 4.12, 0.98], [9.14, 1.22, 1.16], [8.18, 6.87, 2.36], [5.67, 10.12, 9.1], [0.57, 4.65, 1.21], [7.82, 9.53, 0.36], [9.28, 4.94, 8.44], [4.39, 4.47, 5.23], [6.47, 6.04, 0.22], [9.25, 2.31, 9.64], [7.19, 9.95, 6.1], [10.43, 8.57, 9.15], [5.99, 5.76, 3.79], [6.32, 8.51, 2.83], [8.24, 8.94, 8.1], [5.41, 0.16, 1.97], [4.88, 5.03, 7.54], [4.58, 9.77, 6.8], [9.52, 0.42, 5.29], [4.53, 1.76, 6.1], [1.98, 0.17, 5.59], [1.71, 5.73, 4.21], [2.26, 3.0, 5.13], [3.08, 0.01, 8.63], [4.28, 10.49, 4.32], [3.61, 5.48, 9.98], [3.34, 0.26, 0.18], [0.12, 9.63, 0.49], [7.1, 6.75, 8.31], [0.26, 2.35, 2.21], [3.27, 2.81, 0.09], [0.42, 7.18, 1.79], [5.16, 4.02, 1.48], [8.11, 5.8, 5.21], [5.05, 8.62, 0.64], [6.12, 7.42, 5.9], [1.46, 2.41, 7.66], [0.73, 1.13, 10.69], [9.75, 2.79, 7.01], [10.07, 4.87, 3.51], [3.74, 8.04, 4.04], [9.4, 6.82, 10.75], [7.29, 3.72, 6.36], [2.81, 1.04, 2.56], [10.74, 2.52, 4.66], [2.45, 7.72, 6.87], [9.02, 8.5, 4.61], [2.72, 3.66, 2.46], [0.73, 6.22, 9.1], [10.5, 10.76, 7.52], [2.35, 8.19, 9.98], [1.24, 8.29, 4.69]]}}, "density": {"method": "The volume that VASP's r²SCAN+rVV10 gave after the learned potential's quench.", "known_error": "It was 4% from the measured density (root mean square) in 45 oxide glasses and dense films.", "g_per_cm3": 9.08}, "thermal_conductivity": {"method": "Calculated by the harmonic theory of Allen and Feldman, in r²SCAN+rVV10 without spin, by our plane-wave PAW DFT code. That relaxed the cell's atoms again at its volume, to 0.003 eV/Å, and found its force constants by perturbation theory, at 500 eV and Γ. They were interpolated to 4×4×4 wavevectors, with the long-ranged forces of the Born charges. A mode's diffusivity sums its couplings to the others by the heat flux, and we gave that sum's delta function a Gaussian's standard deviation of 1.1 meV, which is four spacings of the lower half of the modes. The modes have Bose–Einstein statistics, and the structure is frozen at every temperature. Anharmonicity, the long free paths of sound waves, any electrons' heat and a film's interfaces are left out.", "known_error": "It usually reads low, and it failed its check on films. For about 55 bulk oxide glasses at room temperature, it gave a median 0.8 of the measured value, and 0.65 to 1.1 for eight in ten. About a quarter of those were measured as diffusivities, which we multiplied by our own heat capacities. For 19 oxide and nitride films the median was 0.8 too, but that range was 0.5 to 1.6, and it predicted the changes between one laboratory's films no better than assuming none. In–Zn and In–Ga–Zn oxides read 0.45 to 0.75, and no oxide of Hf or Zr could be checked. Other temperatures are nearly unchecked, and the cold values can be much lower still, as Si₃N₄'s was at 100 K.", "at_300_k_w_per_m_k": 0.806, "along_x_y_and_z_at_300_k_w_per_m_k": [0.782, 0.826, 0.809], "by_temperature_w_per_m_k": {"100 K": 0.405, "150 K": 0.552, "200 K": 0.664, "250 K": 0.747, "300 K": 0.806, "400 K": 0.88, "500 K": 0.921, "600 K": 0.946}}, "dielectric_response": {"method": "Perturbation theory in r²SCAN+rVV10 by our DFT code, on a shifted 2×2×2 mesh, with the ions' part from the harmonic modes at Γ. One soft mode can dominate that part in a cell.", "known_error": "These weren't themselves checked against measurements. In 356 oxide cells both constants were a median 2% above those of a method in VASP, whose static constant erred by about 25% against measured oxides. That one was 1.6 to 1.8 times too high for five of nine films with much La or Zr, and only 0.4 to 0.6 of the four highest measured constants, those of Nb₂O₅, SrTa₂O₆, LaLuO₃ and a bismuth borate.", "electronic_dielectric_constant": 4.29, "static_dielectric_constant": 20.9, "mean_born_charges_e": {"Hf": 4.99, "La": 4.3, "O": -2.51}}, "run_times": ["r²SCAN+rVV10 relaxation, perturbation theory with a field and Allen–Feldman sums in our DFT code (101 atoms): 817 s on 16 vCPUs (AMD EPYC)."]}